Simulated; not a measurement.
{"formula": "MgAu5", "space_group": "P-62m", "property": "optical response and colour of a metal", "method": {"name": "r²SCAN", "program": "dft", "known_error": "In our tests on 21 metals, its reflectance near 633 nm missed the measured one by 4 percentage points in the median, but by 19 to 28 in copper, TiN and AuAl₂, and in an earlier test by 38 in VN."}, "notes": ["The spectrum is that of independent particles, without local fields or spin–orbit coupling. The free electrons' damping isn't calculated, but taken as 0.1 eV. The transitions between bands are smeared by 0.1 eV, and their lifetimes, which would smooth peaks and dips, are left out.", "A reflectance is a flat surface's at normal incidence, and the colour is that of its mirror reflection in daylight. They and ε are means over polarisations. The film is free-standing and has that mean ε, and the sunlight is AM1.5G. The sphere is far smaller than the wavelength, and a value for a range is a mean over photon energy.", "r²SCAN puts the filled d bands of Au too high, so any transitions from them begin too low, in a true metal by some tenths of an eV.", "The lowest plasmon is taken as the first energy at which ε₁ rises through zero with an ε₂ under 2, or under 5 if that zero is sharp."], "caution": "The crystal's structure or ground state is in some doubt; see the notes after the results.", "structure": {"cell": {"a": 5.039, "c": 4.759}, "sites": [["Mg", "1a", 0, 0, 0], ["Au", "2c", "1/3", "2/3", 0], ["Au", "3g", 0.3285, 0, 0.5]], "relaxed_in": "r²SCAN", "starting_structure": "a calculated one from the Materials Project"}, "values": {"unscreened_plasma_energy_of_free_electrons_eV": 7.6, "least_unscreened_plasma_energy_over_polarisations_eV": 7.3, "polarisation_of_plasmon_and_onset": "along c", "lowest_plasmon_eV": null, "interband_onset_eV": null, "reflectance_percent": {"450 nm": 53, "550 nm": 80, "633 nm": 85, "650 nm": 85}, "permittivity_at_633_nm": {"ε1": -17, "ε2": 7.0}, "interband_ε2": {"0.5 eV": 114, "0.75 eV": 37, "1 eV": 22, "1.25 eV": 19, "1.5 eV": 16, "2 eV": 5.9, "3 eV": 5.8, "5 eV": 4.7}, "plasmonic_quality_−ε1/ε2_at_633_nm": 2.5, "colour_CIELAB": {"L*": 91, "a*": -3, "b*": 21, "C*": 21}, "sunlight_absorbed_by_an_opaque_piece_percent": 21, "daylight_through_a_10_nm_film_percent": 46, "width_of_hyperbolic_range_eV": 0.0, "absorption_of_a_small_sphere_in_water_um2_per_um3": {"400 to 700 nm": 31, "700 to 1350 nm": 2.0}, "mean_interband_ε2_from_800_to_2500_nm": 34}, "ground_state": {"method": "r²SCAN", "program": "dft", "energy_above_hull_meV_per_atom": 20, "magnetic_order": "none"}, "notes_on_the_results": {"notes": ["The free electrons' plasma energy is 7.60 eV (7.3 across c and 8.2 along c). The plasmon is given for light polarised along c, where the crystal conducts best. That polarisation's ε₁ first rises through zero at 5.76 eV, but with an ε₂ of 3.5 that is too damped to count as a plasmon. With such a loss a zero counts only if its width is under a fifth of its energy, and this one's width is more than that energy. That polarisation has no plasmon up to 23 eV.", "Up to 8 eV, the mean ε₂ of the transitions between bands has local peaks of 116 at 0.5 eV and 6.5 at 3.8 eV. For light polarised along c, the ε₂ of the transitions between bands is already over 1 at 0.3 eV, the lowest energy that is looked at, so no onset is given.", "The absorption of a small sphere of it in water has no strong, clear peak between 0.5 and 5 eV, but rises to 85 μm² per μm³ by 5 eV. The sphere's plasmon needs ε₁ near −3.5 and a small ε₂.", "The remaining notes are on the crystal's structure and ground state.", "Another structure of this formula, one from Alexandria in space group Cmmm, lies 16 meV per atom below the crystal."]}, "run_times": {"this_property": ["r²SCAN single point with independent-particle optics (6 atoms, 9×9×9 k-mesh, 87 bands, k·p interpolation between the k-points): 64 s on 4 vCPUs (Intel Xeon)."]}}